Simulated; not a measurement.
{"formula": "Sc3HfRh2", "space_group": "Pmc2_1", "property": "plasma frequency and Fermi velocity", "method": {"name": "r²SCAN", "program": "The DFT code and BoltzTraP2 26.3.1", "known_error": "In our tests on 28 metals, its plasma frequencies missed the measured ones by 13% in the median and were mostly too high, most of all in the magnets Fe and FeSn, at 1.7 and 2.6 times the measured."}, "notes": ["BoltzTraP2 interpolated the bands from 1040 irreducible k-points. The sums over the Fermi surface are at 300 K, without spin–orbit coupling. The plasma frequency is Drude's, unscreened. All electrons are taken to have one mean free path λ, which isn't calculated. Correlations that make electrons heavier are left out."], "values": {"plasma_frequency_eV": 2.1, "rms_fermi_velocity_1e5_m_per_s": 2.02, "resistivity_times_mean_free_path_1e-16_ohm_m2": 24.1, "lowest_plasma_frequency_eV": 1.42, "highest_plasma_frequency_eV": 2.76, "resistivity_times_mean_free_path_along_best_axis_1e-16_ohm_m2": 14.3, "resistivity_times_mean_free_path_along_worst_axis_1e-16_ohm_m2": 52.4}, "structure": {"cell": {"a": 4.489, "b": 8.147, "c": 6.433}, "sites": [["Sc", "2a", 0, 0.0803, 0], ["Sc", "2a", 0, 0.3291, 0.3697], ["Sc", "2b", 0.5, 0.1691, 0.6616], ["Hf", "2b", 0.5, 0.4264, 0.0288], ["Rh", "2a", 0, 0.3484, 0.7866], ["Rh", "2b", 0.5, 0.1639, 0.2471]], "relaxed_in": "r²SCAN", "starting_structure": "a calculated one from the Alexandria database"}, "ground_state": {"method": "r²SCAN", "program": "dft", "energy_above_hull_meV_per_atom": 51, "magnetic_order": "none"}, "notes_on_the_results": {"notes": ["The plasma frequency is 2.76 eV along a, 1.91 along b and 1.42 along c, with a root mean square of 2.10. On their own k-mesh, these sums have 0.82 states per eV and atom at the Fermi level.", "The resistivity times λ is 14.3 × 10⁻¹⁶ Ω m² along a, 28.4 along b and 52.4 along c, with a harmonic mean of 24.1."]}, "run_times": {"this_property": ["r²SCAN single point with band energies, 7 runs (12 atoms, 200 k-points): from 16 s (bands at 69 k-points) to 55 s (bands at 320 k-points) on 16 vCPUs (AMD EPYC), summing to 4.1 min.", "BoltzTraP2, band interpolation and Boltzmann transport, 4 runs (12 atoms): from 3 s (9 bands, 69 irreducible k-points) to 8 s (10 bands, 1,040 irreducible k-points) on 4 vCPUs (AMD EPYC), summing to 20 s.", "Together these used 67 vCPU-minutes."]}}